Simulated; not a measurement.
{"material": "amorphous In₄₈Sn₃₄Si₁₈ oxide", "family": "amorphous oxide semiconductors", "design": {"base": "In", "second": "Sn", "second_percent": 34, "third": "Si", "third_percent": 18, "fourth": null, "fourth_percent": 0}, "nominal_atomic_percent": {"In": 17.39, "O": 63.77, "Si": 6.52, "Sn": 12.32}, "method": "One cell of this glass, which learned potentials quenched from the melt and DFT then relaxed. One cell's values scatter about the glass's. Springs kept the hot anions from pairing. So fast a quench leaves more disorder than a real glass has, and the composition may really crystallise or unmix. VASP then calculated the cells in r²SCAN+rVV10 at one k-point, without spin. A cell counts as relaxed if no force is over 0.15 eV/Å. A learned potential proposes how the ions follow a strain or a field, and directions in which it slides are pinned. That can leave one cell's modulus a fifth too high. The moduli are Voigt's averages, an upper bound. Neighbours are counted within 1.32 times the cation's usual distance to its three nearest anions, and their means are over the cations. The mean bond length averages each kind of bond's median. The formation energy is from the elements' crystals and molecules, whose runs had their own cutoff and k-meshes, with no correction. The electrons' responses are plain r²SCAN's. The spectrum is of independent electrons on a finer mesh, with the empty bands raised by HSE06's shift. Tauc's line is fitted where α is 30,000 to 200,000 per cm, and no gap is given where it ends well below the cells' lowest transitions. The index is at 633 nm, from ε∞ in a finite field, with that spectrum's dispersion.", "check_against_measurements": {"summary": "Against measurements on dense films and bulk glasses of oxides and oxynitrides, this method's mean error, and its root-mean-square error in a change, were: density 1% low and 5% (45 cases); Young's modulus 18% low and 21% (29 cases); index 1% high and 3% (34 cases); dielectric constant κ 3% low and 37% (76 cases); Tauc gap 13% low and 23% (31 cases, and 1 with no value). Over amorphous materials of all sorts, they were 1% high and 2% for 50 bond lengths, and 1% high and 13% for 53 coordination numbers. No formation energy or thermal conductivity was compared.", "properties": {"density": {"bar": "met", "least_change_taken_as_resolved": "12%"}, "Young's modulus": {"bar": "missed, with an error in a change of 21% (23% among films), against a bar of 11% and 64% for predicting no change", "least_change_taken_as_resolved": "26%"}, "refractive index": {"bar": "missed, with an error in a change of 4.1% among films, against a bar of 3.5% and 19% for predicting no change", "least_change_taken_as_resolved": "7%"}, "dielectric constant κ": {"bar": "missed, with an error in a change of 37% (45% among films), against a bar of 15% and 90% for predicting no change", "least_change_taken_as_resolved": "57%"}, "mean bond length": {"bar": "missed, with an error in a change of 2.7% among films, against a bar of 2% and 22% for predicting no change", "least_change_taken_as_resolved": "4%"}, "mean coordination number": {"bar": "missed, with an error in a change of 13% (15% among films), against a bar of 10% and 69% for predicting no change", "least_change_taken_as_resolved": "17%"}}}, "atoms_in_the_cell": {"In": 18, "O": 65, "Si": 7, "Sn": 12}, "density_g_per_cm3": 6.077, "youngs_modulus_gpa": 121.367, "mean_coordination": 5.432, "mean_bond_length_angstrom": 2.049, "formation_energy_ev_per_atom": -2.024, "bulk_modulus_gpa": 113.225, "shear_modulus_gpa": 45.925, "failures": [], "structure_from_the_learned_potential": {"cubic_cell_side_angstrom": 10.935, "positions_angstrom": {"In": [[9.629, 0.861, 10.303], [3.454, 7.092, 5.642], [5.832, 0.49, 10.755], [10.06, 7.899, 0.84], [7.673, 4.848, 2.009], [4.507, 10.845, 7.348], [9.53, 10.747, 3.872], [6.414, 8.318, 6.356], [4.392, 2.127, 2.984], [9.741, 2.562, 7.156], [1.545, 4.095, 5.334], [4.194, 4.647, 0.217], [3.285, 9.05, 0.838], [2.995, 3.889, 8.198], [9.118, 6.25, 6.761], [5.352, 4.589, 5.744], [7.736, 8.868, 9.232], [1.159, 6.967, 8.559]], "O": [[8.685, 0.18, 5.81], [0.163, 8.989, 8.334], [9.335, 4.818, 3.351], [10.362, 9.691, 10.806], [2.517, 1.872, 1.805], [10.883, 6.559, 10.329], [6.696, 9.562, 10.859], [8.39, 8.313, 7.224], [4.554, 7.733, 10.76], [0.613, 0.621, 3.783], [0.424, 4.026, 0.911], [1.17, 0.172, 9.516], [0.368, 1.457, 0.44], [1.355, 5.876, 4.298], [8.864, 2.565, 4.988], [5.499, 9.141, 8.12], [5.76, 1.175, 8.79], [0.146, 6.921, 6.631], [3.21, 3.656, 3.97], [9.191, 7.138, 4.662], [2.463, 0.085, 5.89], [8.804, 10.636, 8.686], [5.835, 1.304, 1.699], [2.753, 5.489, 1.934], [2.97, 1.011, 8.107], [1.655, 2.68, 6.809], [7.44, 6.934, 2.543], [5.914, 0.017, 5.81], [1.111, 4.824, 8.693], [10.023, 2.691, 9.2], [2.951, 7.682, 7.704], [9.35, 1.27, 2.392], [6.625, 6.943, 8.926], [5.191, 8.875, 2.198], [7.857, 1.171, 0.409], [0.045, 7.098, 2.494], [4.545, 5.91, 4.087], [1.826, 8.55, 10.252], [7.207, 8.76, 4.444], [5.345, 6.541, 6.713], [7.498, 2.438, 7.273], [7.724, 4.971, 5.548], [3.93, 5.478, 9.326], [6.215, 5.706, 0.553], [2.089, 8.391, 4.68], [8.787, 4.66, 0.236], [3.219, 2.995, 10.142], [9.021, 5.234, 8.551], [4.666, 8.82, 5.271], [10.218, 4.349, 5.952], [3.129, 5.039, 6.38], [7.252, 0.424, 3.469], [9.085, 8.984, 2.657], [0.118, 0.758, 7.079], [3.994, 0.169, 3.62], [7.432, 2.989, 2.629], [6.535, 3.652, 9.565], [3.799, 10.875, 10.808], [5.684, 2.733, 4.745], [0.578, 3.49, 3.542], [5.008, 3.316, 7.444], [1.88, 9.638, 2.147], [4.855, 4.093, 2.103], [8.196, 7.458, 10.865], [10.594, 9.42, 5.215]], "Si": [[8.988, 4.188, 4.794], [8.275, 7.9, 3.562], [1.758, 1.051, 6.995], [7.586, 1.503, 2.049], [3.784, 4.897, 3.08], [6.227, 2.674, 8.316], [0.704, 9.601, 9.768]], "Sn": [[10.534, 4.55, 10.038], [0.278, 7.546, 4.686], [2.341, 1.307, 10.763], [7.496, 5.419, 9.855], [9.833, 9.964, 7.036], [5.603, 9.957, 3.872], [7.159, 1.532, 5.381], [6.335, 7.804, 0.899], [4.627, 7.265, 8.723], [0.692, 5.223, 2.451], [2.171, 10.29, 3.995], [0.459, 1.99, 2.305]]}}, "structure_relaxed_by_dft": {"cubic_cell_side_angstrom": 10.891, "positions_angstrom": {"In": [[9.576, 0.849, 10.241], [3.428, 7.057, 5.632], [5.853, 0.508, 10.707], [10.082, 7.895, 0.794], [7.606, 4.83, 1.979], [4.394, 0.045, 7.341], [9.507, 10.704, 3.873], [6.326, 8.4, 6.355], [4.395, 2.138, 2.995], [9.806, 2.551, 7.053], [1.52, 4.115, 5.301], [4.156, 4.705, 0.256], [3.284, 9.001, 0.87], [3.062, 3.809, 8.205], [9.038, 6.216, 6.686], [5.381, 4.596, 5.7], [7.709, 8.807, 9.219], [1.134, 6.855, 8.503]], "O": [[8.676, 0.173, 5.814], [0.169, 8.892, 8.339], [9.301, 4.818, 3.264], [10.431, 9.717, 10.752], [2.529, 1.847, 1.837], [10.86, 6.46, 10.28], [6.699, 9.529, 10.852], [8.323, 8.263, 7.186], [4.536, 7.681, 10.74], [0.636, 0.627, 3.804], [0.437, 3.941, 0.886], [1.526, 0.052, 9.404], [0.425, 1.375, 0.379], [1.373, 5.861, 4.243], [8.848, 2.542, 4.947], [5.346, 9.176, 8.113], [5.695, 1.207, 8.739], [0.13, 6.889, 6.591], [3.184, 3.647, 3.964], [9.142, 7.1, 4.624], [2.429, 10.88, 6.025], [8.723, 10.549, 8.677], [5.821, 1.272, 1.728], [2.732, 5.464, 1.909], [2.915, 1.535, 7.872], [1.078, 2.541, 6.46], [7.367, 6.92, 2.543], [5.887, 10.888, 5.85], [1.119, 4.681, 8.616], [9.966, 2.645, 9.132], [2.891, 7.635, 7.665], [9.339, 1.25, 2.358], [6.576, 6.95, 8.92], [5.161, 8.856, 2.19], [7.829, 1.199, 0.407], [0.052, 7.071, 2.457], [4.51, 5.909, 4.093], [1.836, 8.411, 10.272], [7.182, 8.755, 4.442], [5.318, 6.56, 6.703], [7.536, 2.415, 7.265], [7.602, 4.934, 5.407], [3.894, 5.469, 9.293], [6.188, 5.69, 0.542], [2.074, 8.343, 4.655], [8.763, 4.629, 0.233], [3.307, 2.986, 10.193], [8.972, 5.216, 8.484], [4.609, 8.788, 5.191], [10.093, 4.436, 5.861], [3.111, 4.945, 6.391], [7.254, 0.418, 3.472], [9.052, 8.956, 2.629], [0.072, 0.591, 7.278], [3.966, 0.211, 3.702], [7.419, 2.983, 2.659], [6.573, 3.617, 9.571], [3.858, 10.816, 10.796], [5.644, 2.68, 4.765], [0.557, 3.461, 3.503], [5.093, 3.403, 7.428], [1.886, 9.635, 2.161], [4.866, 4.112, 2.13], [8.203, 7.42, 10.83], [10.555, 9.368, 5.2]], "Si": [[8.913, 4.168, 4.701], [8.225, 7.887, 3.541], [1.613, 1.074, 6.95], [7.566, 1.497, 2.06], [3.753, 4.893, 3.084], [6.267, 2.687, 8.29], [0.818, 9.536, 9.712]], "Sn": [[10.491, 4.464, 9.975], [0.269, 7.502, 4.652], [2.411, 1.299, 10.768], [7.481, 5.409, 9.808], [9.772, 9.847, 7.035], [5.58, 9.94, 3.845], [7.146, 1.51, 5.399], [6.315, 7.778, 0.904], [4.571, 7.261, 8.692], [0.641, 5.177, 2.414], [2.173, 10.239, 4.032], [0.47, 1.955, 2.262]]}}, "run_times": ["melt and quench on the learned potential PET-MAD-S 1.6 (with VASP's single points, to correct its pressure), 6 runs (97 to 102 atoms): 3,746 to 4,888 s each on 16 vCPUs (AMD EPYC).", "r²SCAN+rVV10 relaxation in VASP, 6 runs (97 to 102 atoms): 506 to 3,936 s each on 16 vCPUs (AMD EPYC).", "r²SCAN response to a field in VASP, 4 runs (97 to 102 atoms): 2,059 to 3,395 s each on 16 vCPUs (AMD EPYC).", "r²SCAN+rVV10 force constants in VASP, 4 runs (97 to 102 atoms): 922 to 1,826 s each on 16 vCPUs (AMD EPYC).", "r²SCAN+rVV10 elastic constants in VASP, 6 runs (97 to 102 atoms): 1,228 to 2,354 s each on 16 vCPUs (AMD EPYC, Intel Xeon).", "HSE06 levels in VASP, 4 runs (97 to 102 atoms): 340 to 493 s each on 16 vCPUs (AMD EPYC).", "r²SCAN optical spectrum in VASP, 4 runs (97 to 102 atoms): 2,011 to 2,615 s each on 16 vCPUs (AMD EPYC)."]}